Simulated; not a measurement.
{"formula": "NiS6F2", "space_group": "C2/m", "property": "Bader charges", "method": {"name": "r²SCAN+rVV10, with Bader's analysis of the density", "program": "our DFT code", "known_error": "In our tests on over 100 crystals, our DFT code's and VASP's mean charges of an element differed by 0.01 e in the median, and by about 0.3 e at most, in perchlorates, where our DFT code's match a calculation with all the electrons."}, "notes": ["Sites are numbered by element in the order of the structure's list, and are given only where an element's atoms differ by 0.05 e or more.", "A Bader charge is not an oxidation state: in a salt it's usually smaller, and in an alloy it also counts how the atoms share the space.", "Our own script averages the atoms' charges, and gives any maximum of the density on a bond between two like atoms of a non-metal or metalloid to those atoms.", "The remaining notes are on the crystal's structure and ground state.", "Without a U, the gap in r²SCAN+rVV10 of a compound with moments on an open d shell can be several times too narrow.", "r²SCAN+rVV10 can choose the wrong magnetic order, or give one to a crystal that really has none."], "structure": {"cell": {"a": 8.356, "b": 10.704, "c": 3.475, "beta": 92.2}, "sites": [["Ni", "2a", 0, 0, 0], ["S", "4i", 0.2809, 0, 0.1286], ["S", "8j", 0.1111, 0.3466, 0.1308], ["F", "4h", 0, 0.1131, 0.5]], "relaxed_in": "r²SCAN+rVV10", "starting_structure": "a calculated one from the Alexandria database"}, "values": {"mean_charges_e": {"Ni": 1.28, "S": 0.04, "F": -0.75}, "charges_of_unlike_sites_e": {"S1": -0.05, "S2": 0.08}, "mean_basin_volumes_Å3": {"Ni": 10.5, "S": 19.5, "F": 14.0}}, "ground_state": {"method": "r²SCAN+rVV10", "program": "our DFT code", "energy_above_hull_meV_per_atom": 212, "magnetic_order": "antiferromagnetic"}, "run_times": {"this_property": ["Our DFT code, r²SCAN+rVV10 single point with Bader charges (18 atoms, 162 k-points, spin-polarised): 62 s on 16 vCPUs (Intel Xeon)."]}}